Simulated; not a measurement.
{"formula": "BaTaF7", "space_group": "P2_1/m", "property": "effective masses", "method": {"name": "r²SCAN without spin–orbit coupling or phonons, as the bare bands' conductivity masses, averaged over each edge's carriers at 300 K", "program": "The DFT code and BoltzTraP2 26.3.1"}, "notes": ["A carrier's mass is the harmonic mean over directions.", "The distance to the next band is the least at one k-point, among the states within 0.1 eV of the edge.", "Values are capped at 50 mₑ. A heavier mass is only rough, and the interpolation's noise can make it far too light.", "Coordinates of k are in the reciprocal axes of the conventional cell.", "The remaining notes are on the crystal's structure and ground state.", "The gap of a halide in r²SCAN is typically 25 to 35% too narrow, by our tests."], "caution": "Some of these results are doubtful; see the notes after them.", "values": {"electron_mass_mₑ": 14, "electron_masses_by_direction_mₑ": {"at 4° from c": 7.8, "along b": 16, "at 4° from the normal to the bc plane": "over 50"}, "electron_density_of_states_mass_mₑ": 14, "effective_density_of_conduction_states_at_300_K_per_cm3": 1.3e+21, "conduction_bottom_at": "zone-boundary point k = (0, 0, 0.5)", "distance_to_the_next_conduction_band_eV": 0.0, "hole_mass_mₑ": 9.2, "hole_masses_by_direction_mₑ": {"along b": 6.9, "at 18° from [10−1]": 9.4, "along [101]": 14}, "hole_density_of_states_mass_mₑ": 8.7, "effective_density_of_valence_states_at_300_K_per_cm3": 6.4e+20, "valence_top_at": "Γ", "distance_to_the_next_valence_band_eV": 0.0}, "structure": {"cell": {"a": 4.991, "b": 7.509, "c": 7.006, "beta": 94.13}, "sites": [["Ba", "2e", 0.0342, 0.25, 0.3112], ["Ta", "2e", 0.4571, 0.25, 0.7823], ["F", "2e", 0.1585, 0.25, 0.9423], ["F", "2e", 0.5811, 0.25, 0.5185], ["F", "2e", 0.6251, 0.25, 0.0443], ["F", "4f", 0.1986, 0.0798, 0.6463], ["F", "4f", 0.332, 0.5363, 0.2107]], "relaxed_in": "r²SCAN", "starting_structure": "a guess, made by putting other elements into another crystal's structure, and relaxing or resizing it with learned potentials"}, "ground_state": {"method": "r²SCAN", "program": "dft", "energy_above_hull_meV_per_atom": 7, "magnetic_order": "none"}, "notes_on_the_results": {"notes": ["Electrons, whose edge lies at the zone-boundary point k = (0, 0, 0.5): 7.83 mₑ at 4° from c, 15.6 along b and 63 at 4° from the normal to the bc plane, with a harmonic mean of 14.4. Their density-of-states mass, with all bands and valleys, is 13.6 mₑ. At the edge's own wavevector, the next band lies 0.11 eV higher. Among the states within 0.1 eV of the edge, that vertical distance falls to zero.", "The remaining notes are on the crystal's structure and ground state.", "The crystal lies 7 meV per atom above another structure of this formula, one from the Materials Project in space group Pa-3."], "on_the_method": {"known_error": "We have no test on bands as narrow as its electrons' and holes', whose masses depend strongly on the functional, and whose real carriers often hop as small polarons."}}, "run_times": {"this_property": ["r²SCAN single point with band energies, 4 runs (18 atoms, 45 k-points): from 10 s (bands at 70 k-points) to 19 s (bands at 293 k-points) on 16 vCPUs (AMD EPYC), summing to 64 s.", "BoltzTraP2, band interpolation and Boltzmann transport (18 atoms, 11 bands, 323 irreducible k-points): 7 s on 4 vCPUs (AMD EPYC).", "Together these used 18 vCPU-minutes."]}}